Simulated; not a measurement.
{"formula": "KZn4P3", "space_group": "R-3m", "property": "point defect", "of": {"defect": "interstitial Zn"}, "method": {"name": "HSE06 supercell at one k-point, with the atoms held where r²SCAN left them after a search in PBEsol, and corrected for its size", "program": "VASP 6.6.1, with our DFT code for the band gap and the permittivities, and pydefect 0.10.1 for the correction"}, "notes": ["Charges from +2 to 0 were calculated, in a supercell of 56 atoms whose images lie 10.6 Å apart. There, at one mean-value k-point, away from Γ, VASP relaxed seven defect structures with PBEsol, and then, with r²SCAN, the best at each charge that the defect held. A relaxation stops, often at its first step in the second functional, once it is predicted to gain under 4 meV more in the first or 8 meV in the second, and that gain is counted. One that runs out of steps may have up to 50 meV left. The size correction (after Kumagai and Oba) uses a static permittivity of 18 to 29 by axis.", "Only its likeliest places were calculated, so a lower one may have been missed. Only the nearest neighbours are listed, so longer bonds may be left out."], "caution": "Some of these results are doubtful; see the notes after them.", "structure": {"cell": {"a": 4.015, "c": 34.23}, "sites": [["K", "3a", 0, 0, 0], ["Zn", "6c", 0, 0, 0.1964], ["Zn", "6c", 0, 0, 0.4134], ["P", "3b", 0, 0, 0.5], ["P", "6c", 0, 0, 0.265]], "relaxed_in": "r²SCAN", "starting_structure": "a measured one from the Crystallography Open Database"}, "values": {"host_band_gap_eV": 1.2, "stable_charges": [2, 0], "further_charges_may_be_stable": true, "transition_levels": [{"charges": "+2/0", "above_valence_band_eV": 0.76, "below_conduction_band_eV": 0.44}]}, "ground_state": {"method": "r²SCAN", "program": "our DFT code", "energy_above_hull_meV_per_atom": 0, "magnetic_order": "none"}, "notes_on_the_results": {"notes": ["VASP then ran HSE06 on two of the defect's structures and on the perfect cell, with the atoms held. Those are the states that were stable in r²SCAN or might become so, and the hybrid hasn't tested any other charge. The valence-band top is the perfect cell's highest level, moved by r²SCAN's step from its k-point to the true top, and the gap of 1.2 eV is HSE06's by our DFT code.", "As the Fermi level rises through the gap, the defect's charge goes from +2 to 0. (+2/0) lies 0.76 eV above the valence-band top and 0.44 eV below the conduction-band bottom. It takes more than one electron at once (negative U), and there the charge +1 lies 0.41 eV higher by a hydrogen-like estimate. No negative state was found to be stable in the gap.", "Counting from the valence-band top, the study from r²SCAN's energies, in the same gap, has (+2/0) at 0.68 eV.", "At a charge of +2, it has 3 P at 2.33 Å and 3 Zn at 2.55 Å. At a charge of 0, it has 3 P at 2.54 Å and 7 Zn at 2.55 to 2.76 Å.", "No run was made at a negative charge, since the search stops where PBEsol shows no level of the defect's own for more electrons, so such a state isn't ruled out.", "The remaining notes are on the crystal's structure and ground state.", "Learned potentials relaxed some other structures of this formula and put them higher, and DFT didn't calculate them, so one may still be lower.", "At its size, the gap in r²SCAN is typically 20 to 40% too narrow, by our tests, and can be under half the real one."], "on_the_method": {"known_error": "This sort of defect wasn't checked systematically, but donors' levels deeper than 0.1 eV were 0.3 eV from measured ones on average, and anion vacancies' 0.5 eV."}}, "run_times": {"this_property": ["Our DFT code, r²SCAN single point (8 atoms, 100 k-points): 7 s on 4 vCPUs (Intel Xeon).", "Our DFT code, HSE06 single point with band energies (8 atoms, 98 k-points, bands at 1 k-point): 18 s on 16 vCPUs (AMD EPYC).", "Our DFT code, r²SCAN single point with band energies (8 atoms, 98 k-points, bands at 4 k-points): 7 s on 4 vCPUs (Intel Xeon).", "Our DFT code, r²SCAN DFPT Γ-point phonons, permittivity and Born charges with their ground state (8 atoms, 169 k-points, 512-point k-mesh for the density and further k-points of its own for the field's response): 2.1 min on 16 vCPUs (Intel Xeon).", "pydefect, finite-size charge corrections, 7 runs: 2 to 3 s each on 4 vCPUs, summing to 18 s.", "Its runs, timed or not, include those on the perfect crystal, and the semilocal search for the defect's structures."]}}